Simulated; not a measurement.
{"formula": "NiMn0.75Cu0.25F6", "space_group": "R-3", "property": "random alloy", "of": {"alloy": "NiMn1-xCuxF6", "x": 0.25}, "method": {"name": "r²SCAN+U (U = 2.4 eV on Ni and 1.7 eV on Mn) on a special quasirandom cell of 128 atoms, at 0 K and without the entropy of mixing", "program": "The DFT code, and icet 4.0 for the arrangement", "known_error": "We have no test on such alloys, and in our tests on eight alloys of two metals, the mixing energy missed the measured or fitted one by 17 meV per atom on average, and by 48 in Cu–Au."}, "notes": ["In our tests two codes' mixing energies differed by up to 1.3 meV per atom, which here would be 0.06 eV in the interaction parameter.", "r²SCAN+U can choose the wrong magnetic order for an end member, or give one to a crystal that really has none.", "The cell holds only 4 Cu atoms, so it is a rough stand-in for a random alloy.", "The distances are means over each shared site's 6 nearest atoms.", "The formation energy is relative to Ni's fitted energy, Mn's fitted energy, fcc Cu and F₂'s fitted energy."], "caution": "Some of these results are doubtful; see the notes after them.", "values": {"mixing_energy_meV_per_atom": 10.9, "interaction_parameter_eV_per_shared_site": 0.464, "formation_energy_eV_per_atom": -2.271, "net_spin_moment_μB_per_atom": 0.5, "mean_sizes_of_spin_moments_in_atomic_spheres_μB": {"Ni": 1.81, "Mn": 2.55, "Cu": 1.09}, "density_g_per_cm3": 4.19, "volume_Å3_per_atom": 11.39, "volume_above_vegards_law_percent": -0.2, "mean_nearest_neighbour_distances_Å": {"Mn–F": 1.82, "Cu–F": 1.88}}, "structure": {"cell": {"a": 4.894, "c": 13.173}, "sites": [["Ni", "3a", 0, 0, 0], [{"Mn": 0.75, "Cu": 0.25}, "3b", 0, 0, 0.5], ["F", "18f", 0.0142, 0.3774, 0.2471]], "relaxed_in": "r²SCAN+U", "starting_structure": "one between the relaxed NiMnF6 and CuNiF6, both begun in the structure of NiMnF6, which is a calculated one from the Materials Cloud three-dimensional crystals database, as copied in the data set Massive Atomic Diversity"}, "ground_state": {"method": "r²SCAN+U", "program": "dft", "energy_above_hull_meV_per_atom": 16}, "notes_on_the_results": {"notes": ["Those differ slightly, which adds to the error of any difference between the runs, and can by itself fail a check.", "The cell has no gap in r²SCAN+U, so HSE06 wasn't run.", "Among measured and predicted phases the hull is of NiMnF6 (R-3), CuF3 (R-3c) and NiF3 (R-3), and lies 5 meV per atom below the end members in this structure, from which the mixing energy is taken.", "The mixing energy takes the end members on the cell's own k-points, and would be 10.9 meV per atom with them on their usual meshes. In our tests on small cells of metals, the k-points left errors of up to 4 meV per atom in the mixing energy.", "The cell's spins were started in the ferromagnetic order that was found for NiMnF6, but any on Cu as they lie in CuNiF6, with its ions' orbitals filled as in the end members. No other start was tried, so a lower state may exist, and a real alloy's spins may be disordered. The mixing energy is taken from each end member's own lowest state, which for CuNiF6 is ferrimagnetic.", "Of its spins, 4 of the 4 on Cu ended against the net moment, and none had turned over.", "The cell comes out as a metal with its U, which suits insulators: a U favours moments, and an order of charges or orbitals that would open a gap can be missed.", "The structure is the supercell's average, in NiMnF6's symmetry, and the atoms lie up to 0.13 Å from its sites. A learned potential took the relaxation's first steps, and DFT finished it."]}, "run_times": {"this_property": ["r²SCAN+U single point, 8 runs: from 3 s (8 atoms, 100 k-points, light settings) to 14 s (8 atoms, 8×8×8 k-mesh, spin-polarised) on 4 vCPUs, summing to 54 s.", "r²SCAN+U single point, 9 runs (spin-polarised): from 7 s (16 atoms, 64 k-points, light settings) to 38 s (32 atoms, 128 k-points) on 16 vCPUs (AMD EPYC), summing to 2.6 min.", "r²SCAN+U relaxation (8 atoms, 98 k-points, spin-polarised, 7 steps): 12 s on 4 vCPUs (AMD EPYC).", "r²SCAN+U relaxation, 3 runs (spin-polarised): from 14 s (16 atoms, 60 k-points, 5 steps) to 17 s (16 atoms, 60 k-points, 6 steps) on 16 vCPUs (AMD EPYC), summing to 47 s.", "r²SCAN+U single point with band energies, 2 runs (8 atoms, 8×8×8 k-mesh, spin-polarised): 7 s (bands at 146 k-points) and 8 s (bands at 38 k-points) on 16 vCPUs (AMD EPYC).", "r²SCAN+U single point with band energies (8 atoms, 8×8×8 k-mesh, bands at 15 k-points, spin-polarised): 19 s on 4 vCPUs (AMD EPYC).", "The learned potential PET-OMat, first guess at the structure, which DFT may not use (8 atoms): 10 s on 4 vCPUs (Intel Xeon).", "r²SCAN+U single point, 15 runs: from 6 s (8 atoms, 100 k-points, light settings) to 23 s (8 atoms, 100 k-points, spin-polarised) on 4 vCPUs (AMD EPYC), summing to 3.1 min.", "r²SCAN+U single point, 9 runs (spin-polarised): from 8 s (16 atoms, 64 k-points, light settings) to 44 min (128 atoms, 4×4×4 k-mesh) on 16 vCPUs (AMD EPYC), summing to 65 min.", "r²SCAN+U search for the lowest filling of the orbitals, 2 runs (8 atoms, 3×3×3 k-mesh, spin-polarised, light settings): 5 s to 1.8 min each on 4 vCPUs (AMD EPYC).", "r²SCAN+U relaxation, 3 runs: from 7 s (8 atoms, 432 k-points, 2 steps) to 8.7 min (128 atoms, 8 k-points, spin-polarised, 5 steps) on 16 vCPUs (AMD EPYC), summing to 9.0 min.", "r²SCAN+U relaxation, 2 runs (8 atoms, 100 k-points): 11 s (8 steps) and 13 s (spin-polarised, 7 steps) on 4 vCPUs (AMD EPYC).", "r²SCAN+U single point (8 atoms, 100 k-points, spin-polarised): 13 s on 4 vCPUs (AMD EPYC).", "r²SCAN+U single point with band energies, 4 runs (spin-polarised): from 10 s (8 atoms, 432 k-points, bands at 148 k-points) to 66 min (128 atoms, 4×4×4 k-mesh, bands at 64 k-points) on 16 vCPUs (AMD EPYC), summing to 2.8 h.", "r²SCAN+U single point with band energies (8 atoms, 432 k-points, bands at 26 k-points, spin-polarised): 16 s on 4 vCPUs (AMD EPYC).", "The learned potential PET-OMat, relaxations of the shaken end members, with the choice of their supercell (128 atoms): 52 s on 4 vCPUs (AMD EPYC).", "icet and the learned potential PET-OMat, search for a special quasirandom structure, and its relaxation to start DFT from (128 atoms): 55 s on 4 vCPUs (AMD EPYC).", "r²SCAN+U relaxation, unconverged, 3 runs (128 atoms, 8 k-points, spin-polarised): from 14 min to 21 min (both of those: 7 steps) on 16 vCPUs (AMD EPYC), summing to 54 min.", "Together these used 81 vCPU-hours.", "Its runs, timed or not, include those on its pure end members."]}}